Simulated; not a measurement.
{"formula": "MnS", "space_group": "F-43m", "property": "the electronic and static permittivities, Born charges and optical vibrations at Γ", "method": {"name": "the dielectric response, starting from the crystal as relaxed in r²SCAN+D4", "program": "our DFT code", "run_in": "PBEsol+U", "as_run": ["Perturbation theory here doesn't take r²SCAN+D4 with spin, so the crystal was relaxed again in PBEsol+U, with a U of 3.9 eV on Mn. Its cell is then 5.0% larger, and its gap on the k-mesh is 2.82 eV."], "in_general": "Perturbation theory gives the electronic permittivity and Born charges, without dispersion corrections. Where it can't take the ground state's functional, the crystal is relaxed in another. Harmonic vibrations give the ions' part. Against measurements, r²SCAN's electronic permittivity was typically 5% off (HSE06's 2%), at worst 31% high or 66% low, and the top frequency 3%. Across 120 crystals, r²SCAN's static permittivity was typically 4% off below 20, and 21% above. Our DFT code gives the electrons' response and force constants. A repeat uses VASP. Our own scripts take slopes where VASP gives only forces or Berry phases, impose symmetry and sum rules, find the modes, and apply Gonze and Lee's formulas.", "caveats": ["In our tests on other crystals, without a U, PBEsol's electronic permittivity was typically 10% above measurement, and more at narrow gaps."]}, "notes": ["Our DFT code calculated the response to a field and the vibrations at Γ by perturbation theory in PBEsol+U, for the relaxed crystal, in its magnetic order and averaged over that order's domains."], "structure": {"cell": {"a": 5.515}, "sites": [["Mn", "4a", 0, 0, 0], ["S", "4c", 0.25, 0.25, 0.25]], "relaxed_in": "r²SCAN+D4", "starting_structure": "a measured one from the Crystallography Open Database"}, "values": {"electronic_permittivity": 5.39, "static_permittivity": 7.9, "refractive_index": 2.321, "birefringence": 0, "lowest_optical_vibration_at_Γ_in_cm⁻¹": 284, "highest_vibration_at_Γ_without_the_longitudinal_shift_in_cm⁻¹": 284, "highest_vibration_at_Γ_with_the_longitudinal_shift_in_cm⁻¹": 343}, "notes_on_the_results": {"notes": ["Perturbation theory here doesn't take r²SCAN+D4 with spin, so the crystal was relaxed again in PBEsol+U, with a U of 3.9 eV on Mn. Its cell is then 5.0% larger, and its gap on the k-mesh is 2.82 eV. In our tests on other crystals, without a U, PBEsol's electronic permittivity was typically 10% above measurement, and more at narrow gaps.", "Electronic permittivity ε∞, with the ions held: 5.39. Well below the gap and above the vibrations, the mean gives a refractive index of 2.321.", "Born charges in e, as means over directions: Mn +1.90, S −1.90.", "Static permittivity, with the ions free and the cell held: 7.85. The ions' part comes from the vibration at 284 cm⁻¹, whose kinetic energy is 63% S and 37% Mn.", "Optical vibrations at Γ, without the longitudinal shift, in cm⁻¹: 284* (×3). Those marked * are infrared-active. With the field that a long polar wave brings, the highest frequency in any direction is 343 cm⁻¹."]}, "run_times": {"this_calculation": ["Our DFT code, PBEsol+U single point, 2 runs (8 atoms, spin-polarised): 20 s (75 k-points) and 27 s (245 k-points) on 4 vCPUs (Intel Xeon).", "Our DFT code, PBEsol+U relaxation (8 atoms, 75 k-points, spin-polarised, 5 steps): 44 s on 4 vCPUs (Intel Xeon).", "Our DFT code, PBEsol+U single point with band energies, 2 runs (8 atoms, 245 k-points, spin-polarised): 42 s (bands at 38 k-points) and 46 s (bands at 3 k-points) on 4 vCPUs (Intel Xeon).", "Our DFT code, PBEsol+U DFPT Γ-point phonons, permittivity and Born charges with their ground state (8 atoms, 75 k-points, 144-point k-mesh for the field's response in a reduced basis, spin-polarised): 3.1 min on 16 vCPUs (Intel Xeon).", "Together these used 61 vCPU-minutes."]}}